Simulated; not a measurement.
{"formula": "Rb3GaPb4", "space_group": "Pmmn", "property": "plasma frequency and Fermi velocity", "method": {"name": "r²SCAN", "program": "The DFT code and BoltzTraP2 26.3.1", "known_error": "In our tests on 28 metals, its plasma frequencies missed the measured ones by 13% in the median and were mostly too high, most of all in the magnets Fe and FeSn, at 1.7 and 2.6 times the measured."}, "notes": ["BoltzTraP2 interpolated the bands from 405 irreducible k-points. The sums over the Fermi surface are at 300 K, without spin–orbit coupling. The plasma frequency is Drude's, unscreened. All electrons are taken to have one mean free path λ, which isn't calculated. Correlations that make electrons heavier are left out."], "values": {"plasma_frequency_eV": 2.62, "rms_fermi_velocity_1e5_m_per_s": 5.9, "resistivity_times_mean_free_path_1e-16_ohm_m2": 43.5, "lowest_plasma_frequency_eV": 0.51, "highest_plasma_frequency_eV": 3.66, "resistivity_times_mean_free_path_along_best_axis_1e-16_ohm_m2": 21.2, "resistivity_times_mean_free_path_along_worst_axis_1e-16_ohm_m2": 952}, "structure": {"origin_choice": 2, "cell": {"a": 7.298, "b": 13.817, "c": 6.502}, "sites": [["Rb", "2a", 0.25, 0.25, 0.0345], ["Rb", "4e", 0.25, 0.0046, 0.6705], ["Ga", "2b", 0.25, 0.75, 0.8071], ["Pb", "4e", 0.25, 0.6316, 0.1678], ["Pb", "4f", 0.0016, 0.25, 0.5255]], "relaxed_in": "r²SCAN", "starting_structure": "a calculated one from the Alexandria database"}, "ground_state": {"method": "r²SCAN", "program": "dft", "energy_above_hull_meV_per_atom": 55, "magnetic_order": "none"}, "notes_on_the_results": {"notes": ["The plasma frequency is 3.66 eV along c, 2.62 along a and 0.51 along b, with a root mean square of 2.62. On their own k-mesh, these sums have 0.31 states per eV and atom at the Fermi level.", "The resistivity times λ is 21.2 × 10⁻¹⁶ Ω m² along c, 48.2 along a and 952 along b, with a harmonic mean of 43.5."]}, "run_times": {"this_property": ["r²SCAN single point with band energies, 7 runs (16 atoms, 72 k-points): from 22 s (bands at 33 k-points) to 1.7 min (bands at 405 k-points) on 16 vCPUs, summing to 6.8 min.", "BoltzTraP2, band interpolation and Boltzmann transport, 4 runs (16 atoms, 6 bands): from 2 s (33 irreducible k-points) to 5 s (405 irreducible k-points) on 4 vCPUs (AMD EPYC), summing to 11 s.", "Together these used 1.8 vCPU-hours."]}}